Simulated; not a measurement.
{"formula": "Cs2YbInI6", "space_group": "Fm-3m", "property": "relaxed structure and formation energy", "method": {"name": "r²SCAN+rVV10", "program": "our DFT code", "known_error": "On compounds with a large volume per atom in our tests, it missed measured formation enthalpies by 0.06 eV per atom and volumes by 1.7% on average. Its competing phases and elements may have used any of our builds. Put on one zero, their energies agreed within 0.13 meV per atom in nine of ten, but about one magnetic run in fifty ended in another state."}, "notes": ["A learned potential took the relaxation's first steps, and DFT finished it. No distortion of lower symmetry was looked for, except any that an order of spins or orbitals brings, so the crystal may be unstable against one.", "The formation energy is relative to bcc Cs, fcc Yb, fcc In and solid I₂.", "Our list of phases has no other structure of this formula, so none was compared.", "r²SCAN binds trivalent Yb too weakly, by about 0.6 eV for each Yb atom beyond its usual error, and divalent YbCl₂ by 0.4, in our tests against measurement. It also puts Yb's filled 4f levels too high, which narrows the gap of a compound of divalent Yb or closes it.", "r²SCAN+rVV10 can give a metal moments that are too large, or that the real one lacks, and can choose the wrong order."], "caution": "Some of these results are doubtful; see the notes after them.", "values": {"formation_energy_eV_per_atom": -1.402, "energy_above_hull_meV_per_atom": 46, "cohesive_energy_eV_per_atom": 2.92, "band_gap_eV": 0.0, "states_at_fermi_level_per_eV_per_atom": 0.66, "unenhanced_sommerfeld_coefficient_mJ_per_K2_per_mol_of_atoms": 1.55, "density_g_per_cm3": 4.74, "volume_Å3_per_atom": 46.09, "magnetic_order": "antiferromagnetic", "kind_of_order_is_decided_in_this_method": false, "net_moment_μB_per_formula_unit": 0.0, "formation_energy_with_spin_orbit_eV_per_atom": -1.389, "band_gap_with_spin_orbit_eV": 0.0, "states_at_fermi_level_with_spin_orbit_per_eV_per_atom": 0.78, "dimensions_of_bonding": 3, "is_polar": false, "nearest_neighbours_Å": {"Yb–I": 3.01, "In–I": 3.12, "Cs–I": 4.34}, "neighbours": {"Cs": "12 I at 4.34 Å [CsI₁₂ cuboctahedron]", "Yb": "6 I at 3.01 Å [YbI₆ octahedron]", "In": "6 I at 3.12 Å [InI₆ octahedron]", "I": "1 Yb at 3.01 Å, 1 In at 3.12 Å and 4 Cs at 4.34 Å"}, "lowest_mixture_of_other_formulas": [{"formula": "CsInI3", "space_group": "P2_1/c", "share_of_atoms": 0.5, "formation_energy_eV_per_atom": -1.103, "structure_is_by_analogy": true}, {"formula": "CsYbI3", "space_group": "Pnma", "share_of_atoms": 0.5, "formation_energy_eV_per_atom": -1.793, "structure_is_from": "our own calculations"}], "energy_above_that_mixture_meV_per_atom": 46}, "structure": {"cell": {"a": 12.261}, "sites": [["Cs", "8c", 0.25, 0.25, 0.25], ["Yb", "4a", 0, 0, 0], ["In", "4b", 0.5, 0.5, 0.5], ["I", "24e", 0.2459, 0, 0]], "relaxed_in": "r²SCAN+rVV10", "before_relaxation": {"source": "a guess, made by putting other elements into another crystal's structure, and relaxing or resizing it with learned potentials", "space_group": "Fm-3m", "cell": {"a": 12.445}, "sites": [["Cs", "8c", 0.25, 0.25, 0.25], ["Yb", "4a", 0, 0, 0], ["In", "4b", 0.5, 0.5, 0.5], ["I", "24e", 0.2426, 0, 0]]}}, "notes_on_the_results": {"notes": ["The values with spin–orbit coupling rest on a further run, with no atom moved and the spins started along c. All the others leave it out. In our tests on six compounds, our DFT code and VASP differed by 0.01 eV per atom on average in the coupling's effect on the formation energy. The coupling's change in the states at the Fermi level is only rough, above all near a band's edge, since its tetrahedra aren't corrected for the bands' curvature.", "The hull is built from a list of measured and predicted phases of these elements, in the same method. Most of those were relaxed by a learned potential and then loosely by DFT, which in a few left the potential's cell as it was. Where a further search of such a phase's structure and magnetic order ended lower and lowers the hull, that result counts.", "The states at the Fermi level are averaged over about 0.1 eV. Its bands overlap so little that this average may be what gives it most of them, so they and the Sommerfeld coefficient are only rough.", "Through its 6 I, Yb shares corners with 6 In. Through its 6 I, In shares corners with 6 Yb. That count leaves out Cs.", "The relaxed crystal is itself among the listed phases, one built by analogy with a form of Cs₂YInI₆.", "The magnetic order is undecided, since the lowest states are too close to rank with confidence.", "In its magnetic order, a distortion shifts atoms by up to 0.02 Å, which is averaged out in the structure that is given.", "Any gap is under 0.05 eV, as the valence and conduction bands touch or nearly do.", "With spin–orbit coupling it has no gap, as the last band that the electrons could fill and the next touch. Without it there is none, as they touch.", "With an open 4f shell on Yb, the crystal may really have a gap: in our tests r²SCAN left none in NaYbS₂, to which HSE06 gave 2.2 eV."]}, "run_times": {"relaxation_and_ground_state": ["The learned potential PET-MAD, first guess at the structure, which DFT may not use (10 atoms): 9 s on 4 vCPUs (AMD EPYC).", "Our DFT code, r²SCAN+rVV10 single point, 6 runs (10 atoms, spin-polarised): from 74 s to 2.2 min (both of those: 3×3×3 k-mesh, light settings) on 4 vCPUs (Intel Xeon), summing to 10 min.", "Our DFT code, r²SCAN+rVV10 single point, 2 runs (20 atoms, 32 k-points, spin-polarised, light settings): 81 s to 1.7 min each on 16 vCPUs (Intel Xeon).", "Our DFT code, r²SCAN+rVV10 relaxation, 2 runs (10 atoms, spin-polarised): 81 s (6×6×6 k-mesh, 2 steps) and 2.9 min (5×5×5 k-mesh, 7 steps) on 16 vCPUs (Intel Xeon).", "Our DFT code, r²SCAN+rVV10 single point, 2 runs (10 atoms, light settings): 18 s (4×4×4 k-mesh) and 19 s (3×3×3 k-mesh, spin-polarised) on 4 vCPUs (Intel Xeon).", "Our DFT code, r²SCAN+rVV10 single point, 4 runs (20 atoms, spin-polarised, light settings): from 13 s to 29 s (both of those: 16 k-points) on 16 vCPUs (Intel Xeon), summing to 75 s.", "Our DFT code, r²SCAN+rVV10 relaxation, 5 runs (spin-polarised): from 24 s (10 atoms, 6×6×6 k-mesh, 2 steps) to 64 s (20 atoms, 49 k-points, 6 steps) on 16 vCPUs (Intel Xeon), summing to 3.8 min.", "Our DFT code, r²SCAN+rVV10 single point with band energies (20 atoms, 108 k-points, bands at 36 k-points, spin-polarised): 58 s on 16 vCPUs (Intel Xeon).", "Our DFT code, r²SCAN+rVV10 single point with density of states (20 atoms, 25 k-points, 200-point k-mesh for the density of states, spin-polarised): 3.4 min on 16 vCPUs (Intel Xeon).", "Our DFT code, r²SCAN+rVV10+SOC single point with density of states (20 atoms, 25 k-points, 200-point k-mesh for the density of states): 40 min on 16 vCPUs (Intel Xeon).", "Our DFT code, r²SCAN+rVV10+SOC single point with band energies (20 atoms, 25 k-points, bands at 8 k-points): 2.5 min on 16 vCPUs (Intel Xeon).", "Together these used 17 vCPU-hours."]}}